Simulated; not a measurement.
{"material": "amorphous Si₃₄Ge₈Se₅₈", "nominal_atomic_percent": {"Ge": 8.0, "Se": 58.0, "Si": 34.0}, "how_its_cells_were_made": "A learned potential (a NEP) cooled 6 melts of about 100 atoms (starting temperature 1200 K) at 0.7 K/ps, under 0.3 GPa, and another, PET-MAD, annealed them. VASP, in r²SCAN+rVV10 without spin, then relaxed each glass's atoms and volume at 0 K. The melts were cooled under a load, which was chosen to bring six trial glasses near their measured densities. So fast a quench leaves more disorder than a real glass has, and the composition may really crystallise or unmix.", "cell": "Number 4 of 6. One cell's values scatter about the glass's.", "atoms_in_the_cell": {"Ge": 8, "Se": 58, "Si": 34}, "structure": {"method": "A learned potential's quench, last relaxed in r²SCAN+rVV10 by our DFT code.", "cubic_cell_side_angstrom": 14.279, "positions_angstrom": {"Ge": [[0.46, 1.71, 13.46], [1.73, 4.81, 5.45], [6.92, 12.14, 1.15], [0.19, 1.44, 2.97], [8.72, 6.45, 2.31], [4.09, 6.24, 8.88], [13.77, 4.81, 3.34], [4.84, 9.39, 8.87]], "Se": [[14.2, 2.99, 5.05], [8.54, 12.43, 8.78], [5.06, 7.69, 6.88], [2.97, 14.21, 11.9], [5.43, 7.59, 10.7], [4.41, 13.39, 8.75], [9.28, 1.57, 7.08], [0.51, 4.62, 8.57], [11.5, 7.49, 4.03], [0.24, 8.01, 6.0], [10.73, 0.67, 10.45], [1.27, 12.51, 3.1], [3.7, 10.48, 11.94], [6.99, 13.93, 2.91], [2.14, 3.44, 13.8], [9.16, 11.38, 2.19], [12.41, 10.12, 0.89], [3.34, 0.38, 5.37], [11.94, 12.29, 12.19], [3.76, 6.91, 0.29], [11.33, 9.6, 7.21], [7.92, 9.16, 4.85], [11.15, 5.43, 8.85], [10.62, 3.63, 4.06], [5.65, 11.71, 5.82], [2.47, 8.33, 9.09], [2.06, 4.56, 2.84], [8.27, 12.71, 12.53], [7.65, 7.79, 13.44], [5.66, 2.73, 4.06], [1.16, 1.16, 8.6], [0.61, 8.11, 2.18], [0.89, 12.15, 9.98], [9.49, 12.54, 5.38], [6.33, 6.19, 2.48], [9.64, 4.1, 12.13], [7.3, 1.3, 10.4], [5.37, 10.37, 2.16], [3.59, 3.64, 6.81], [13.27, 3.24, 1.37], [12.75, 11.03, 4.35], [3.53, 7.57, 4.03], [3.55, 0.6, 1.61], [10.11, 9.63, 11.0], [12.24, 0.3, 3.09], [12.08, 13.24, 7.59], [0.86, 11.83, 13.88], [6.15, 2.8, 0.57], [2.04, 11.32, 6.71], [11.3, 6.61, 0.07], [9.72, 2.4, 0.92], [13.4, 2.49, 11.6], [7.4, 5.04, 9.2], [0.13, 7.06, 13.38], [3.59, 3.54, 10.46], [13.21, 8.08, 9.98], [8.52, 5.93, 6.08], [8.11, 8.83, 8.47]], "Si": [[10.12, 10.2, 0.56], [3.8, 12.79, 6.63], [2.28, 3.19, 8.58], [9.47, 4.25, 9.86], [2.04, 12.09, 11.96], [12.46, 6.02, 10.7], [9.07, 4.03, 2.41], [2.24, 10.91, 4.45], [9.06, 7.71, 11.67], [12.53, 9.01, 5.4], [4.46, 11.48, 3.84], [9.22, 1.99, 9.33], [2.28, 8.77, 11.37], [8.75, 13.81, 10.58], [11.44, 11.63, 6.12], [9.25, 7.35, 4.42], [7.34, 7.81, 6.59], [10.69, 6.13, 12.23], [6.73, 3.95, 2.48], [2.07, 4.61, 11.88], [14.22, 8.84, 11.91], [5.63, 1.31, 2.24], [14.24, 4.46, 10.82], [1.52, 8.7, 4.2], [13.29, 10.7, 13.14], [7.57, 7.19, 9.95], [2.46, 6.75, 2.19], [2.39, 13.89, 9.68], [3.34, 13.48, 3.39], [9.83, 13.64, 7.33], [9.45, 7.92, 0.59], [11.44, 2.26, 2.4], [2.35, 6.82, 12.74], [9.98, 11.17, 12.67]]}}, "density": {"method": "The volume that VASP's r²SCAN+rVV10 gave after the learned potential's quench.", "known_error": "It was about 4% under the measured density in 32 chalcogenide glasses and films.", "g_per_cm3": 3.49}, "thermal_conductivity": {"method": "Calculated by the harmonic theory of Allen and Feldman, in r²SCAN+rVV10 without spin, by our plane-wave PAW DFT code. That relaxed the cell's atoms again at its volume, to 0.003 eV/Å, and found its force constants by perturbation theory, at 300 eV and Γ. They were interpolated to 4×4×4 wavevectors, with the long-ranged forces of the Born charges. A mode's diffusivity sums its couplings to the others by the heat flux, and we gave that sum's delta function a Gaussian's standard deviation of 0.51 meV, which is four spacings of the lower half of the modes. The modes have Bose–Einstein statistics, and the structure is frozen at every temperature. Anharmonicity, the long free paths of sound waves, any electrons' heat and a film's interfaces are left out.", "known_error": "It usually reads low, and it failed its check on changes. For about 35 chalcogenide glasses and films at room temperature, it gave a median of about 0.75 of the measured value, and 0.6 to 1.15 for eight in ten. Most bulk selenides read about 0.7, as did Ge₂Sb₂Te₅, the best-measured film, while one laboratory's films and two Te-rich glasses mostly read high. It followed the changes among bulk Ge–Ga–Se glasses, but among like tellurides it did worse than assuming none. Other temperatures are unchecked, and many such glasses soften or crystallise below 600 K.", "at_300_k_w_per_m_k": 0.171, "along_x_y_and_z_at_300_k_w_per_m_k": [0.149, 0.201, 0.163], "by_temperature_w_per_m_k": {"100 K": 0.14, "150 K": 0.154, "200 K": 0.163, "250 K": 0.168, "300 K": 0.171, "400 K": 0.175, "500 K": 0.177, "600 K": 0.178}}, "dielectric_response": {"method": "Perturbation theory in r²SCAN+rVV10 by our DFT code, on one shifted k-point, with the ions' part from the harmonic modes at Γ. One soft mode can dominate that part in a cell.", "known_error": "These weren't checked against measurements, and defect levels in a quenched cell's gap can inflate them. In 99 chalcogenide cells the electronic constant was a median 6% above that of a method in VASP, and the static one 9%.", "electronic_dielectric_constant": 5.64, "static_dielectric_constant": 8.37, "mean_born_charges_e": {"Ge": 1.81, "Se": -1.3, "Si": 1.79}}, "run_times": ["r²SCAN+rVV10 relaxation, perturbation theory with a field and Allen–Feldman sums in our DFT code (100 atoms): 777 s on 16 vCPUs (AMD EPYC)."]}